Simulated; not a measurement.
{"series": "Loss of cod from M(acac)(cod) as a neutral molecule, in the gas", "what_changes": "the central atom, M", "about": "These values are gathered from the members' own records, and the series may have further members that aren't given here. A pair of members is compared in the methods that have both. The methods disagree on it if two put it in opposite orders, each by more than any stated margin, and it's otherwise too close to tell if one is within that margin. Signs are counted likewise. A percentage is null where the mean size is within the margin. Agreement between methods doesn't show that they're right.", "quantities": [{"quantity": "the reaction's enthalpy at 298 K, in kJ/mol", "methods_and_checks": ["Single points, in Gaussian bases, on PBE0-D3(BJ) structures, with shared vibrational and spin–orbit terms. CCSD(T) is in a triple-zeta basis, with MP2's correction to quadruple zeta. A member may never have been made. The check that follows covers only the members that are marked as within it. On 25 measured binding enthalpies of neutral ligands (mostly CO on transition metals, and amines and ethers on group 13), ωB97M-V is off by a mean of 13 kJ/mol (12%), and misses the marks that were set beforehand."], "members": [{"member": "Co(acac)(cod)", "note": "Without the double hybrid the functionals' values of the reaction energy still span 51 kJ/mol, and no CCSD(T) decides between them. The methods disagree on the spin of Co(acac)(cod): the singlet is lower in r²SCAN-D4 and ωB97M(2). Every value is for the triplet.", "ωB97M-V": 194.6, "PBE0-D3(BJ)": 208.0, "r²SCAN-D4": 246.1, "ωB97M(2)": 236.0}, {"member": "Rh(acac)(cod)", "note": "ωB97M-V's reaction energy is 49 kJ/mol below CCSD(T)'s 408 (both electronic), so the main value is unsure. In ωB97M-V, Rh(acac) is a mixture of spins (⟨S²⟩ is 0.20, against 0.00 for a pure singlet), and its energy isn't corrected for that. In ωB97M-V the triplet of Rh(acac) is only 6 kJ/mol higher, which is too little to be sure of its spin.", "ωB97M-V": 349.4, "PBE0-D3(BJ)": 370.4, "r²SCAN-D4": 398.7, "ωB97M(2)": 401.9, "CCSD(T)": 398.3}, {"member": "Ir(acac)(cod)", "ωB97M-V": 478.2, "PBE0-D3(BJ)": 491.6, "r²SCAN-D4": 494.8, "ωB97M(2)": 515.3, "CCSD(T)": 496.0}], "agreement": {"margin": 4.0, "all methods": {"on_each_member's_sign": {"agree": 3, "disagree": 0}, "on_each_pair's_order": {"agree": 3, "disagree": 0}}, "PBE0-D3(BJ) against ωB97M-V": {"on_each_member's_sign": {"agree": 3, "disagree": 0}, "on_each_pair's_order": {"agree": 3, "disagree": 0}, "mean_difference": 15.9, "mean_absolute_difference_as_percent_of_the_mean_size": 4.7, "mean_absolute_difference_in_changes_between_members_as_percent_of_their_mean_size": 2.7}, "r²SCAN-D4 against ωB97M-V": {"on_each_member's_sign": {"agree": 3, "disagree": 0}, "on_each_pair's_order": {"agree": 3, "disagree": 0}, "mean_difference": 39.1, "mean_absolute_difference_as_percent_of_the_mean_size": 11.5, "mean_absolute_difference_in_changes_between_members_as_percent_of_their_mean_size": 12.3}, "ωB97M(2) against ωB97M-V": {"on_each_member's_sign": {"agree": 3, "disagree": 0}, "on_each_pair's_order": {"agree": 3, "disagree": 0}, "mean_difference": 43.7, "mean_absolute_difference_as_percent_of_the_mean_size": 12.8, "mean_absolute_difference_in_changes_between_members_as_percent_of_their_mean_size": 5.4}, "CCSD(T) against ωB97M-V": {"on_each_member's_sign": {"agree": 2, "disagree": 0}, "on_each_pair's_order": {"agree": 1, "disagree": 0}, "mean_difference": 33.4, "mean_absolute_difference_as_percent_of_the_mean_size": 8.1, "mean_absolute_difference_in_changes_between_members_as_percent_of_their_mean_size": 24.1}}}]}